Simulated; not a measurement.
{"formula": "Y4AuTe2S", "space_group": "P2/m", "property": "orbital make-up of the electronic states", "method": {"name": "r²SCAN+rVV10, with Löwdin's projections of the states", "program": "our DFT code", "known_error": "In our tests on 61 crystals, our DFT code and VASP agreed within 0.05 eV on a centre and 1 point on a share nine times in ten, but another choice of orbitals often changes a share by 10 to 60% of itself, and typically moves a centre by 0.1 eV, or by 0.3 for an early metal's d and 0.7 for a metal's p."}, "notes": ["Our DFT code projects the states on free atoms' orbitals, made orthogonal by Löwdin's method, and our own script averages over energy, so counts and shares are approximate.", "A shell's centre is the mean energy of the middle 80% of its filled states, over all its element's atoms, and its marks are the means around their 10% and 90% points. Its count includes its share of the bonds, so a formally empty shell has one too.", "Energies are from the Fermi level, and states are counted down to −12 eV, or −17 for Y 4d, Te 5s, Te 5p and S 3p. A shell may have gaps between its marks, so its centre is a mean and needn't be a level. Weight in a distant band can pull a mark far out, and the centre too.", "Densities of states are of both spins, and are converged to about 5%, except beside narrow peaks and in dips. Those at the Fermi level are averaged over about 0.1 eV, so beside a steep edge they take in its tail.", "The rest of the states lies in shells that aren't named, such as most elements' outer s, or in no orbital, as between the atoms. Most metals' empty p shells aren't projected on, so their neighbours' counts and shares take in part of that weight.", "The d shell of Y is wide enough to take in part of the neighbours' states, so its weight in the filled states and at the Fermi level can be too high.", "These states are calculated without spin–orbit coupling, which would split Au 5d and Te 5p."], "values": {"filled_shells": {"Y 4d": {"electrons_per_atom": 2.2, "centre_eV": -2.91, "lower_mark_eV": null, "upper_mark_eV": -0.2}, "Au 5d": {"electrons_per_atom": 9.5, "centre_eV": -5.37, "lower_mark_eV": -5.7, "upper_mark_eV": -4.8}, "Te 5s": {"electrons_per_atom": 1.6, "centre_eV": -12.4, "lower_mark_eV": -12.8, "upper_mark_eV": -11.7}, "Te 5p": {"electrons_per_atom": 4.6, "centre_eV": -4.0, "lower_mark_eV": -5.5, "upper_mark_eV": -2.9}, "S 3p": {"electrons_per_atom": 4.7, "centre_eV": -5.09, "lower_mark_eV": -5.9, "upper_mark_eV": -4.0}}, "states_at_the_fermi_level_per_eV_per_atom": 0.55, "mean_states_per_eV_per_atom_in_ranges_from_the_fermi_level": {"−1.5 to 0 eV": 0.42, "−0.3 to 0 eV": 0.59, "0 to 0.3 eV": 0.47, "0 to 1.5 eV": 0.49}, "shares_at_the_fermi_level_percent": {"Y 4d": 77, "Te 5p": 5, "Au 5d": 1, "S 3p": 1, "the rest": 15}, "states_at_the_fermi_level_per_eV_per_atom_of_its_element": {"Y 4d": 0.85, "Au 5d": 0.066, "Te 5s": 0.005, "Te 5p": 0.12, "S 3p": 0.042}}, "structure": {"cell": {"a": 7.348, "b": 4.08, "c": 7.397, "beta": 108.26}, "sites": [["Y", "2m", 0.2643, 0, 0.7824], ["Y", "2n", 0.2388, 0.5, 0.221], ["Au", "1a", 0, 0, 0], ["Te", "1f", 0, 0.5, 0.5], ["Te", "1g", 0.5, 0, 0.5], ["S", "1e", 0.5, 0.5, 0]], "relaxed_in": "r²SCAN+rVV10", "starting_structure": "a calculated one from the Alexandria database"}, "ground_state": {"method": "r²SCAN+rVV10", "program": "our DFT code", "energy_above_hull_meV_per_atom": 48, "magnetic_order": "none"}, "notes_on_the_results": {"notes": ["Part of Y 4d lies far down, among the s bands, which pull its lower mark down to −7.9 eV, so that isn't given as a value.", "Within 1.5 eV of the Fermi level the density of states, per eV and atom and averaged over about 0.1 eV, is highest (0.78) at −0.70 eV. It stays above half of that from −0.93 to +0.23 eV. Unaveraged, it is under 0.002, as in a gap or a very light band, from about −2.23 to −1.43 eV."]}, "run_times": {"this_property": ["Our DFT code, r²SCAN+rVV10 single point with density of states (8 atoms, 225 k-points, 1,600-point k-mesh for the density of states): 36 s on 16 vCPUs (AMD EPYC)."]}}